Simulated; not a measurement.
{"formula": "RbK3Tl4Br8", "space_group": "R-3m", "property": "electric field gradients and quadrupole couplings", "method": {"name": "r²SCAN+rVV10", "program": "dft", "known_error": "In our tests on 74 crystals, 83 quadrupole couplings of various elements lay typically 10% from the measured ones, and within 25% four times in five, though small ones can be far off."}, "notes": ["The gradients are for atoms at rest. Vzz is the tensor's principal value of largest size. A coupling is the size of eQVzz/h, for the isotope's tabulated quadrupole moment Q (Stone, IAEA, INDC(NDS)-0833, 2021). A site's number counts its element's sites in the structure's order.", "Spin–orbit coupling is left out, which can move the gradients at and beside Tl. In our tests it moved some heavy elements' by next to nothing, and Bi's in Bi₂Se₃ by over half.", "We haven't compared a gradient at Tl1 and Tl2 with measurement, so the known error doesn't cover it.", "The remaining notes are on the crystal's structure and ground state.", "Without spin–orbit coupling, the gap in r²SCAN+rVV10 of a halide of Tl or Pb is typically about 10% too narrow.", "With spin–orbit coupling a gap in r²SCAN+rVV10 is usually too narrow, so it needn't be nearer the real one than the gap without."], "caution": "Some of these results are doubtful; see the notes after them.", "values": {"sites": {"Rb": {"Vzz_1e21_V_per_m2": 0.081, "asymmetry": 0.0, "isotope": "87Rb", "quadrupole_coupling_size_MHz": 0.262, "highest_NQR_line_MHz": 0.131}, "K": {"Vzz_1e21_V_per_m2": -0.147, "asymmetry": 0.87, "isotope": "39K", "quadrupole_coupling_size_MHz": 0.215, "highest_NQR_line_MHz": 0.12}, "Tl1": {"Vzz_1e21_V_per_m2": -0.89, "asymmetry": 0.0}, "Tl2": {"Vzz_1e21_V_per_m2": 0.69, "asymmetry": 0.45}, "Br1": {"Vzz_1e21_V_per_m2": 0.64, "asymmetry": 0.0, "Vzz_axis": "along c", "isotope": "79Br", "quadrupole_coupling_size_MHz": 4.77, "highest_NQR_line_MHz": 2.39}, "Br2": {"Vzz_1e21_V_per_m2": -1.34, "asymmetry": 0.54, "Vzz_axis": "along its bonds to Rb and Tl", "isotope": "79Br", "quadrupole_coupling_size_MHz": 9.99, "highest_NQR_line_MHz": 5.23}}}, "structure": {"cell": {"a": 9.328, "c": 23.074}, "sites": [["Rb", "3a", 0, 0, 0], ["K", "9e", 0.5, 0, 0], ["Tl", "3b", 0, 0, 0.5], ["Tl", "9d", 0.5, 0, 0.5], ["Br", "6c", 0, 0, 0.2522], ["Br", "18h", 0.1638, 0.8362, 0.5842]], "relaxed_in": "r²SCAN+rVV10", "starting_structure": "a calculated one from the Alexandria database"}, "ground_state": {"method": "r²SCAN+rVV10", "program": "dft", "energy_above_hull_meV_per_atom": 22, "magnetic_order": "none"}, "notes_on_the_results": {"notes": ["By Löwdin's projections, Br1's p orbital along the axis of Vzz holds 1.86 electrons, and the two across it 1.86 each on average; Br2's p orbital along the axis of Vzz holds 1.86 electrons, and the two across it 1.86 each on average. These counts move charge from anions to cations, so they compare only between sites with like neighbours, and to about 0.03 electron. In our tests an imbalance of under 0.2 electron followed the gradient poorly.", "Where the asymmetry is near 1, Vzz's sign and axis say little."]}, "run_times": {"this_property": ["r²SCAN+rVV10 single point with electric field gradients (16 atoms, 4×4×4 k-mesh): 42 s on 4 vCPUs (Intel Xeon).", "r²SCAN+rVV10 single point (16 atoms, 4×4×4 k-mesh): 38 s on 4 vCPUs (Intel Xeon).", "Together these used 5.3 vCPU-minutes."]}}